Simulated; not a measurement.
{"formula": "Rb2PbThSe4", "space_group": "P2/m", "property": "orbital make-up of the electronic states", "method": {"name": "r²SCAN+rVV10, with Löwdin's projections of the states", "program": "our DFT code", "known_error": "In our tests on 61 crystals, our DFT code and VASP agreed within 0.05 eV on a centre and 1 point on a share nine times in ten, but another choice of orbitals often changes a share by 10 to 60% of itself, and typically moves a centre by 0.1 eV, or by 0.3 for an early metal's d and 0.7 for a metal's p."}, "notes": ["Our DFT code projects the states on free atoms' orbitals, made orthogonal by Löwdin's method, and our own script averages over energy, so counts and shares are approximate.", "A shell's centre is the mean energy of the middle 80% of its filled states, over all its element's atoms, and its marks are the means around their 10% and 90% points. Its count includes its share of the bonds, so a formally empty shell has one too.", "Energies are from the valence-band top, and states are counted down to −12 eV, or −17 for Rb 4p, Pb 6s, Pb 6p, Th 6d and Se 4p. A shell may have gaps between its marks, so its centre is a mean and needn't be a level. Weight in a distant band can pull a mark far out, and the centre too.", "The shares of the highest filled and the lowest empty state are means over any states that are degenerate with them. Those within 0.3 eV can differ, since a flatter band nearby can outweigh that state.", "In reality the 5f states of Th are much changed by spin–orbit coupling and by correlation, which are left out, so their figures are only a rough guide.", "The rest of the states lies in shells that aren't named, such as most elements' outer s, or in no orbital, as between the atoms. Most metals' empty p shells aren't projected on, so their neighbours' counts and shares take in part of that weight.", "The d shell of Th is wide enough to take in part of the neighbours' states, so its weight in the filled states can be too high.", "The f shell of Th is empty in the free atom, so its count is mixed in from other states, and its weight in the filled states depends much on the projection.", "r²SCAN puts the empty f levels of Th too low, so their share of the lowest empty states can be too high.", "These states are calculated without spin–orbit coupling, which would split Pb 6p, Rb 4p, Se 4p, Th 5f and Th 6d."], "caution": "The crystal's structure or ground state is in some doubt; see the notes after the results.", "values": {"filled_shells": {"Rb 4p": {"electrons_per_atom": 6.0, "centre_eV": -10.77, "lower_mark_eV": -11.3, "upper_mark_eV": -10.4}, "Pb 6s": {"electrons_per_atom": 2.0, "centre_eV": -6.67, "lower_mark_eV": -8.6, "upper_mark_eV": -0.7}, "Pb 6p": {"electrons_per_atom": 1.6, "centre_eV": null, "lower_mark_eV": null, "upper_mark_eV": -1.5}, "Th 6d": {"electrons_per_atom": 2.2, "centre_eV": null, "lower_mark_eV": null, "upper_mark_eV": -1.1}, "Th 5f": {"electrons_per_atom": 0.6, "centre_eV": -1.25, "lower_mark_eV": -3.3, "upper_mark_eV": -0.5}, "Se 4p": {"electrons_per_atom": 4.8, "centre_eV": -1.74, "lower_mark_eV": -3.0, "upper_mark_eV": -0.7}}, "shares_within_0.3_eV_of_the_valence_band_top_percent": {"Se 4p": 73, "Pb 6s": 15, "Th 6d": 5, "Th 5f": 4, "the rest": 3}, "shares_within_0.3_eV_of_the_conduction_band_bottom_percent": {"Th 6d": 69, "Se 4p": 7, "Th 5f": 6, "Pb 6p": 1, "the rest": 19}, "shares_of_the_highest_filled_state_percent": {"Se 4p": 75, "Pb 6s": 17, "Th 5f": 6, "the rest": 2}, "shares_of_the_lowest_empty_state_percent": {"Th 6d": 72, "Se 4p": 5, "the rest": 23}}, "structure": {"cell": {"a": 7.649, "b": 4.393, "c": 8.235, "beta": 107.54}, "sites": [["Rb", "1a", 0, 0, 0], ["Rb", "1e", 0.5, 0.5, 0], ["Pb", "1f", 0, 0.5, 0.5], ["Th", "1g", 0.5, 0, 0.5], ["Se", "2m", 0.2542, 0, 0.7057], ["Se", "2n", 0.2792, 0.5, 0.2973]], "relaxed_in": "r²SCAN+rVV10", "starting_structure": "a calculated one from the Alexandria database"}, "ground_state": {"method": "r²SCAN+rVV10", "program": "our DFT code", "energy_above_hull_meV_per_atom": 0, "magnetic_order": "none"}, "notes_on_the_results": {"notes": ["Part of Pb 6p lies far down, among the s bands, which pull its lower mark down to −11.0 eV, and can pull its centre too, which comes out at −3.19 eV, so neither is given as a value.", "Part of Th 6d lies far down, among the s bands, which pull its lower mark down to −11.8 eV, and can pull its centre too, which comes out at −3.25 eV, so neither is given as a value.", "The highest energy at which Rb 4p holds most of the states is −10.21 eV, and the next band begins 2.60 eV above that.", "The remaining notes are on the crystal's structure and ground state.", "Spin–orbit coupling narrows the gap in r²SCAN+rVV10 little, if at all. In our tests on such compounds of Pb, Bi or Po, that gap was typically 20 to 30% narrower than HSE06's, which may itself be too wide."]}, "run_times": {"this_property": ["Our DFT code, r²SCAN+rVV10 single point with density of states (8 atoms, 96 k-points, 728-point k-mesh for the density of states): 45 s on 16 vCPUs (Intel Xeon)."]}}